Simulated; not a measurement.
{"formula": "Na2V(CO3)(SO4)", "space_group": "P2_1/m", "property": "magnetic ground state among collinear orders", "method": {"name": "r²SCAN+U (U = 1 eV on V)", "program": "dft", "known_error": "On oxides and halides with a U in our tests, it told rightly whether a magnet has a net moment or is an antiferromagnet in 158 of 184, missed measured ordered moments by 0.3 μB on average, and gave an order to 10 of 11 that really have none. Its competing phases and elements may have used any of our builds. Put on one zero, their energies agreed within 0.13 meV per atom in nine of ten, but about one magnetic run in fifty ended in another state."}, "notes": ["The moments are spins alone, and a site's is that within a sphere whose radius is about 0.4 of its atom's shortest bond.", "In our tests on oxides, the gap in r²SCAN with a U missed measured ones by 0.5 eV on average, and was about as often too wide as too narrow."], "caution": "Some of these results are doubtful; see the notes after them.", "structure": {"cell": {"a": 5.226, "b": 6.667, "c": 8.98, "beta": 91.14}, "sites": [["Na", "4f", 0.2316, 0.0024, 0.2872], ["V", "2e", 0.7815, 0.25, 0.1429], ["C", "2e", 0.7181, 0.25, 0.4183], ["S", "2e", 0.2806, 0.25, 0.9171], ["O", "2e", 0.1754, 0.25, 0.0697], ["O", "2e", 0.5278, 0.25, 0.3216], ["O", "2e", 0.5658, 0.25, 0.929], ["O", "2e", 0.6862, 0.25, 0.556], ["O", "2e", 0.9431, 0.25, 0.3582], ["O", "4f", 0.1901, 0.0711, 0.835]], "relaxed_in": "r²SCAN+U (U = 1 eV on V)", "starting_structure": "a calculated one from the Materials Project"}, "values": {"magnetic_order": "antiferromagnetic", "kind_of_order_is_decided_in_this_method": true, "net_moment_μB_per_formula_unit": 0.0, "site_moments_μB": {"V": [2.24, -2.24]}, "list_of_orders": [{"order": "the ground state's order (spins opposed in half of the V–V pairs at 4.81 Å, half at 5.10 Å, all at 5.23 Å and half at 7.54 Å)", "energy_meV_per_magnetic_atom": -1.7}, {"order": "spins opposed in all of the V–V pairs at 4.81 Å, none at 5.10 Å, all at 5.23 Å and all at 7.54 Å", "energy_meV_per_magnetic_atom": -1.3}, {"order": "spins opposed in all of the V–V pairs at 4.81 Å, none at 5.10 Å, all at 5.23 Å and none at 7.54 Å", "energy_meV_per_magnetic_atom": -1.3}, {"order": "spins opposed in none of the V–V pairs at 4.81 Å, all at 5.10 Å, all at 5.23 Å and none at 7.54 Å", "energy_meV_per_magnetic_atom": -0.9}, {"order": "parallel spins", "energy_meV_per_magnetic_atom": 0}]}, "ground_state": {"method": "r²SCAN+U", "program": "dft", "energy_above_hull_meV_per_atom": 95}, "notes_on_the_results": {"notes": ["By their coarse meshes of k-points, the list's energies can be several meV off.", "Spins are opposed in half of the V–V pairs at 4.81 Å and in half at 5.10 Å. The spins form alternating (110) layers, 4.1 Å apart.", "This is the lowest state found from 11 collinear starts. The list's distances and energies, per V, are from rougher runs with fewer k-points, on the structure relaxed from parallel spins. With the full k-points, and relaxed only where that promised a gain, this state lies 1.7 meV per V below parallel spins. Relaxing this order promised next to no gain, so its structure is the one to which the parallel start relaxed. The list leaves out further states, from −0.9 up."]}}